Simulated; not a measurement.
{"property": "adsorption energy", "adsorbate": "SiH2Cl2", "adsorbate_name": "dichlorosilane", "adsorbate_formula": "H2Cl2Si", "surface": "bare NiSi(010), in the setting Pnma, whose b is the shortest axis", "series": ["Adsorption of the chlorosilanes on bare NiSi(010), in the setting Pnma, whose b is the shortest axis, changing the number of Cl", "Adsorption of the disubstituted silanes, SiH2X2, on bare NiSi(010), in the setting Pnma, whose b is the shortest axis, changing the group X", "Adsorption of SiH2Cl2 on bare silicides and aluminides, changing the compound"], "definition": "The energy of the slab with one adsorbate, less those of the relaxed clean slab and the free adsorbate, so that a negative one means binding. It has no zero-point, thermal or spin–orbit term.", "method": "Plane-wave PAW DFT, with a dipole correction and Gaussian smearing of 0.2 eV, extrapolated to none. r²SCAN+rVV10 relaxed the slabs at a cutoff of 570 eV with a shifted 2×2 mesh, and their energies are single points with a shifted 3×3 mesh. rev-vdW-DF2 and vdW-DF2 each relaxed the lowest structure and its references again, with no search of its own (so a looser form may be lower in it) and with the slab scaled to its own lattice, at 510 eV (570 for vdW-DF2). The free adsorbate is in a box, at Γ with 0.01 eV of smearing. The DFT code's cutoffs are the middle of a smooth edge, and its single points have its search for lower electronic states. The slab's runs have no spin.", "slab": "The slab was cut from the bulk crystal, with 5 atomic layers. The lowest 2 are held at the bulk's places. Its cell has 40 Ni and 40 Si, and one adsorbate on one side, which is 0.89 per nm².", "search": "The learned potential PET-MAD with D3 and another learned potential proposed poses from 208 starts and 48 further moves. DFT took a few steps in 13 trials, and went on to relax 4. The search was for the whole molecule, and didn't look for its reactions, whose products may lie much lower. Starts were put in contact, so a barrier may lie between the gas and a structure here.", "known_errors": "This sort of face wasn't checked against measurements. On others r²SCAN+rVV10 mostly bound small adsorbates too strongly, with mean errors of 23% for atoms, radicals and CO on bare metals, 31% for other molecules there and 41% on bare conducting compounds. Against the RPA on its own structures, on Cu, Ru, Mo and TiN, r²SCAN+rVV10 bound molecules more strongly by 0.42 eV on average (44%, in 38 cases), and atoms and radicals by 0.45 eV (12%, in 17). rev-vdW-DF2 did so by 21% and 13%. In 70 random cases, two searches that were at least as thorough as this one differed by over 0.05 eV in five (by up to 1.2 eV, or about 50%), and in a sixth only one of them found a minimum with the molecule whole. So a lower structure is missed in a few per cent or more. In 25 cases, 1.3 to 2 times the area moved the energy by 0.02 eV on average (1%), and 0.19 at most. On ten metallic faces two more held layers moved CO's and O's energies by 0.06 eV on average (2%), and by 0.13 at most.", "notes": ["This five-layer slab takes a (1×2) distortion of up to 0.5 Å, which is calculated and not a measured one, and an adsorbate can change it.", "The energies here count from a higher, metastable form."], "doubts": ["Some of these results are doubtful; see the notes after them."], "adsorption_energy_eV": {"r²SCAN+rVV10": -1.61, "rev-vdW-DF2": -1.35, "vdW-DF2": null}, "why_null": {"vdW-DF2": "It didn't keep this form in that functional. It is split into ClH2Si (bonded to the surface's Si) and Cl (bonded to the surface's Ni). Within the adsorbate 1 Si–Cl bond opened."}, "agreement": "The 2 functionals agree on the sign. They span 0.26 eV, or 16% of r²SCAN+rVV10's value.", "lower_product_from_another_start": {"about": "So in r²SCAN+rVV10 the whole adsorbate is at best metastable. The barrier to this wasn't calculated and may be high, and other products may lie lower.", "binding": "It is split into ClH2Si (bonded to the surface's Ni and Si) and Cl (bonded to the surface's Si). Within the adsorbate 1 Si–Cl bond opened.", "energy_from_the_same_zero_eV": {"r²SCAN+rVV10": -1.96, "rev-vdW-DF2": null, "vdW-DF2": -1.08}, "why_null": {"rev-vdW-DF2": "In that functional the slab distorted far from the adsorbate, so its energy isn't that of binding alone."}}, "log10_of_the_desorption_rate_per_s": {"about": "Only an estimate, which takes the binding energy for the barrier. Its prefactor of 1e16 per second is assumed, and could be off by two or three powers of ten. Each 0.1 eV of error in the energy is about another, and r²SCAN+rVV10 mostly binds too strongly, so the true rate is probably higher, and may lie outside the range. A reaction may come first.", "150 °C": {"r²SCAN+rVV10": -3, "range_over_the_functionals": [-3, 0]}, "300 °C": {"r²SCAN+rVV10": 2, "range_over_the_functionals": [2, 4]}}, "in_r²SCAN+rVV10": {"geometry": {"about": "A bond here is a distance within 0.4 Å of the sum of two covalent radii, or 0.3 Å with H.", "binding": "2 of its Cl are each bonded to 1 Ni of the surface; its Si is bonded to 1 Si of the surface.", "bonds_to_the_surface": {"adsorbate Cl (which had bonds to 1 Si) to surface Ni": {"ang": [2.3, 2.33], "bond_index_ICOBI": [0.22, 0.21]}, "adsorbate Si (which had bonds to 2 Cl and 2 H) to surface Si": {"ang": [2.38], "bond_index_ICOBI": [0.85]}}, "height_of_its_lowest_Si_over_the_outermost_Ni_and_Si_ang": 2.05, "its_most_changed_bonds_free_and_adsorbed_ang": {"Si–Cl": [[2.04, 2.334], [2.04, 2.294]], "Si–H": [[1.473, 1.633], [1.473, 1.477]]}, "largest_move_in_the_slab_but_for_H_ang": {"Si": 0.18}, "shortest_distance_to_its_periodic_images_ang": 7.72}, "parts_of_the_energy_eV": {"straining_the_slab": 0.29, "straining_the_adsorbate": 3.79, "joining_the_two_in_those_shapes": -5.69}, "rVV10's_term_within_the_whole_eV": -0.43, "bader_charges_e": {"net_on_the_adsorbate's_atoms": -0.92, "at_its_closest_bonds_before_and_after": {"adsorbate Cl (which had bonds to 1 Si)": [-0.78, -0.67], "surface Ni": [-0.53, -0.28], "adsorbate Si (which had bonds to 2 Cl and 2 H)": [2.91, 1.78], "surface Si": [0.27, 0.34]}}, "dipole_of_the_free_adsorbate_debye": 1.12, "work_function_clean_and_covered_eV": [4.81, 4.89], "d_band_centre_of_the_clean_site_from_the_fermi_level_eV": {"Ni": -1.97}, "vibrations": {"about": "Harmonic and unscaled. The slab is fixed but for atoms bonded to the adsorbate (unless 6.5 or more times as heavy as their partner), so some modes are partly the slab's. The zero-point change is with all of it fixed. The adsorbed list has only modes with over 12% of their kinetic energy on the adsorbate. Modes against the surface are rough, and those under 100 cm⁻¹ aren't listed.", "free_per_cm": [2277, 2264, 956, 874, 713, 596, 584, 522, 186], "adsorbed_per_cm": [2225, 1309, 1126, 896, 830, 552, 425, 310, 287, 277, 246, 236, 226, 221, 177, 168, 165, 164, 148, 106], "change_of_zero_point_energy_on_adsorption_eV": -0.02}, "other_relaxed_structures": [{"binding": "Its Si is bonded to 2 Ni of the surface; 2 of its H are each bonded to 1 Ni of the surface.", "closest_bonds": ["adsorbate Si (which had bonds to 2 Cl and 2 H) to surface Ni, 2.27 Å", "adsorbate Si (which had bonds to 2 Cl and 2 H) to surface Ni, 2.30 Å"], "energy_from_the_same_zero_eV": -1.15}], "structure": {"about": "In Å, from the slab's nearest atom, with z along the outward normal.", "cell_ang": [[10.179, 0.0, 0.0], [0.0, 11.095, 0.0], [0.0, 0.0, 28.0]], "adsorbate": ["Si -1.35 1.68 2.06", "H -1.67 1.84 3.49", "H -0.07 0.82 1.53", "Cl -2.32 -0.44 2.17", "Cl 0.20 3.36 2.31"], "nearest_atoms_of_the_slab": ["Si 0.00 0.00 0.00", "Ni -1.71 -1.47 0.21", "Ni 0.81 4.15 0.20", "Si -2.47 2.62 0.18", "Ni 0.98 1.64 -1.40", "Ni -1.54 1.06 -1.42", "Ni -1.68 4.92 -0.07", "Si 2.55 2.76 -0.11", "Ni -4.20 -2.22 -0.09", "Si -5.06 -0.03 0.00", "Ni 0.90 -2.17 -0.09", "Si -3.10 -0.61 -1.40", "Si -0.65 3.29 -1.38", "Si 1.94 -0.57 -1.40", "Si 0.12 6.41 -0.01"]}}, "as_the_other_functionals_relaxed_it": {"rev-vdW-DF2": {"lattice_longer_by_percent": 0.9, "binding": "2 of its Cl are each bonded to 1 Ni of the surface; its Si is bonded to 1 Si of the surface. Within the slab 3 Ni–Si bonds formed.", "bond_from_its_Cl_to_Ni_ang": 2.31, "clean_slab's_largest_move_from_r²SCAN+rVV10's_scaled_one_ang": 0.5}}, "orbital_levels_from_the_vacuum_eV": {"about": "An empty level within 1.2 eV of the vacuum is left out.", "r²SCAN+rVV10": {"free_adsorbate": {"highest_filled": -8.08}}}, "notes_on_the_results": {"doubts": ["In rev-vdW-DF2 an atom of the slab far from the adsorbate moved by 0.4 Å, so that value may depend on the size of the cell, and compare two forms of the slab."]}, "runs_below": "They are those on the slab with its adsorbate, and any that ran out of memory. The references' had like inputs, and are left out with their warnings. The first steps were stopped after six on purpose, which the DFT code can call a failure.", "run_times": ["relaxations with a learned potential, and not DFT (85 atoms): 25 s on one shared H100.", "search for poses with the learned potential PET-MAD-S 1.6.0 and D3 (85 atoms): 1,070 s on 16 vCPUs (AMD EPYC).", "r²SCAN+rVV10 first steps from several poses in the DFT code, 4 runs (85 atoms): 367 to 862 s each on 8 vCPUs (AMD EPYC).", "r²SCAN+rVV10 relaxation, 2 runs (85 atoms): 113 to 321 s each on 8 vCPUs (Intel Xeon).", "r²SCAN+rVV10 forces at displaced structures, for vibrations, in the DFT code (85 atoms): 3,248 s on 8 vCPUs (AMD EPYC).", "run in the DFT code that needed more memory: 468 s on 8 vCPUs (AMD EPYC).", "r²SCAN+rVV10 single point (85 atoms): 412 s on 16 vCPUs (AMD EPYC).", "r²SCAN+rVV10 single point, 2 runs (85 atoms): 387 to 515 s each on 8 vCPUs (AMD EPYC).", "rev-vdW-DF2 relaxation, 2 runs (85 atoms): 126 to 192 s each on 8 vCPUs (AMD EPYC).", "rev-vdW-DF2 single point, 2 runs (85 atoms): 98 to 130 s each on 8 vCPUs (AMD EPYC).", "vdW-DF2 relaxation, 2 runs (85 atoms): 527 to 682 s each on 8 vCPUs (AMD EPYC).", "vdW-DF2 single point, 2 runs (85 atoms): 114 to 117 s each on 8 vCPUs (AMD EPYC)."]}